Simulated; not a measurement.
{"formula": "RbCO2N5", "space_group": "Cc", "property": "relaxed structure and formation energy", "method": {"name": "r²SCAN", "program": "dft", "known_error": "On compounds other than oxides and halides in our tests, it missed measured formation enthalpies by 0.06 eV per atom and volumes by 1.6% on average. Its competing phases and elements may have used one too. Put on one zero, their energies agreed within 0.13 meV per atom in nine of ten, but about one magnetic run in fifty ended in another state."}, "notes": ["A learned potential took the relaxation's first steps, and DFT finished it. No distortion of lower symmetry was looked for, except any that an order of spins or orbitals brings, so the crystal may be unstable against one.", "The hull is built from a list of measured and predicted phases of these elements, in the same method. Most of those were relaxed by a learned potential and then loosely by DFT, which in a few left the potential's cell as it was.", "A label such as O1 counts that element's sites, in the structure's order.", "The formation energy is relative to bcc Rb, graphite, O₂ molecules and N₂ molecules.", "Our list of phases has no other structure of this formula, so none was compared.", "The gap in r²SCAN is typically 20 to 30% too narrow, by our tests."], "structure": {"cell": {"a": 12.038, "b": 5.159, "c": 8.805, "beta": 93.95}, "sites": [["Rb", "4a", 0, 0.0562, 0], ["C", "4a", 0.2489, 0.263, 0.7807], ["O", "4a", 0.2253, 0.0967, 0.4252], ["O", "4a", 0.3926, 0.0491, 0.9061], ["N", "4a", 0.1396, 0.4981, 0.1514], ["N", "4a", 0.1413, 0.2935, 0.7396], ["N", "4a", 0.2429, 0.4096, 0.1416], ["N", "4a", 0.2911, 0.0585, 0.8769], ["N", "4a", 0.314, 0.4417, 0.7235]], "relaxed_in": "r²SCAN", "before_relaxation": {"source": "a measured one from the Crystallography Open Database", "space_group": "Cc", "cell": {"a": 11.913, "b": 5.163, "c": 8.676, "beta": 93.82}, "sites": [["Rb", "4a", 0, 0.0579, 0], ["C", "4a", 0.2491, 0.267, 0.7782], ["O", "4a", 0.2274, 0.0991, 0.4257], ["O", "4a", 0.3959, 0.0494, 0.9025], ["N", "4a", 0.1355, 0.4975, 0.1498], ["N", "4a", 0.1394, 0.29, 0.7393], ["N", "4a", 0.241, 0.4041, 0.1388], ["N", "4a", 0.2932, 0.0562, 0.8753], ["N", "4a", 0.3137, 0.4471, 0.7213]]}}, "values": {"formation_energy_eV_per_atom": -0.136, "energy_above_hull_meV_per_atom": 626, "cohesive_energy_eV_per_atom": 4.36, "band_gap_eV": 3.25, "gap_is_direct": true, "least_direct_gap_eV": 3.25, "density_g_per_cm3": 2.43, "volume_Å3_per_atom": 15.15, "magnetic_order": "none", "dimensions_of_bonding": 3, "is_polar": true, "nearest_neighbours_Å": {"O–N": 1.22, "N–N": 1.32, "C–N": 1.33, "Rb–O": 2.94}, "neighbours": {"Rb": "3 O (1 at 2.94, 1 at 2.95 and 1 at 3.01 Å) and 5 N at 3.08 to 3.25 Å [3 more N at 3.50 to 3.60 Å]", "C": "3 N (2 at 1.33 and 1 at 1.42 Å)", "O1": "1 N at 1.22 Å and 1 Rb at 2.94 Å", "O2": "1 N at 1.23 Å and 2 Rb at 2.95 and 3.01 Å", "N1": "2 N at 1.33 Å (110° apart) and 1 Rb at 3.08 Å", "N2 and N5": "1 N at 1.32 to 1.33 Å, 1 C at 1.33 Å (N–N–C 103°) and 2 Rb at 3.08 to 3.25 Å", "N3": "2 N at 1.32 and 1.33 Å (110° apart)", "N4": "2 O at 1.22 and 1.23 Å (124° apart) and 1 C at 1.42 Å"}, "lowest_mixture_of_other_formulas": [{"formula": "N2", "space_group": "Pa-3", "share_of_atoms": 0.556, "formation_energy_eV_per_atom": -0.016, "structure_is_from": "the Materials Project"}, {"formula": "Rb2C2O5", "space_group": "P2_1", "share_of_atoms": 0.25, "formation_energy_eV_per_atom": -1.755, "structure_is_from": "our own calculations"}, {"formula": "Rb2CO3", "space_group": "P2_1/c", "share_of_atoms": 0.167, "formation_energy_eV_per_atom": -1.885, "structure_is_from": "the Materials Project"}, {"formula": "C", "share_of_atoms": 0.028}], "energy_above_that_mixture_meV_per_atom": 626}, "measured": ["Measured at 100 K: a = 11.913 Å, b = 5.163 Å, c = 8.676 Å and β = 93.82° (Dalton Transactions, 2008; COD 7004730). The relaxed volume is 2.5% larger. In the measured cell, the relaxed fractional coordinates put every atom within 0.05 Å of its measured place.", "Measured: volume 14.79 Å³/atom (100 K, diffraction)."], "notes_on_the_results": {"notes": ["No moments survive from a start with parallel spins.", "The band gap is direct, at the zone-boundary point k = (1, 0, 0). The valence bands are as high at a point near k = (0.99, 0.29, 0), to within 0.01 eV. Here k is in the reciprocal axes of the conventional cell."]}, "run_times": {"relaxation_and_ground_state": ["r²SCAN single point (18 atoms, 30 k-points, spin-polarised): 14 s on 4 vCPUs (AMD EPYC 9R45).", "r²SCAN single point (18 atoms, 162 k-points): 9 s on 16 vCPUs (AMD EPYC).", "r²SCAN relaxation (18 atoms, 30 k-points, 8 steps): 23 s on 4 vCPUs (AMD EPYC).", "r²SCAN single point with band energies, 2 runs (18 atoms, 30 k-points): 12 s (bands at 30 k-points) and 54 s (bands at 88 k-points) on 4 vCPUs (Intel Xeon).", "Together these used 9.3 vCPU-minutes."]}}